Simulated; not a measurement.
{"formula": "RaPb3Br8", "space_group": "Pm-3m", "property": "relaxed structure and formation energy", "method": {"name": "r²SCAN+rVV10", "program": "dft", "known_error": "On compounds with a large volume per atom in our tests, it missed measured formation enthalpies by 0.06 eV per atom and volumes by 1.7% on average."}, "notes": ["The values with spin–orbit coupling rest on a further run, with no atom moved. All the others leave it out. In our tests on four compounds of Pb, formation energies lay 0.12 eV per atom below measured enthalpies on average without the coupling, and 0.03 below with it.", "The hull is built from a list of measured and predicted phases of these elements, in the same method. Most of those were relaxed by a learned potential and then loosely by DFT, which in a few left the potential's cell as it was.", "Without spin–orbit coupling, which lowers free atoms of Tl, Pb, Bi and Po, the cohesive energy is too high.", "The formation energy is relative to bcc Ra, fcc Pb and solid Br₂.", "Nearly all the compounds of Ra from which the hull is built are copies of like elements' compounds, so a missing competing phase is likelier than usual.", "Radium has no stable isotope, so this crystal is radioactive.", "Without spin–orbit coupling, the gap in r²SCAN+rVV10 of a halide of Tl or Pb is typically about 10% too narrow.", "With spin–orbit coupling a gap in r²SCAN+rVV10 is usually too narrow, so it needn't be nearer the real one than the gap without."], "structure": {"cell": {"a": 7.449}, "sites": [["Ra", "1a", 0, 0, 0], ["Pb", "3c", 0, 0.5, 0.5], ["Br", "8g", 0.2579, 0.2579, 0.2579]], "relaxed_in": "r²SCAN+rVV10", "before_relaxation": {"source": "a guess, made by putting other elements into another crystal's structure, with its cell estimated from like compounds, by learned potentials and a fit to DFT's volumes", "space_group": "R-3m", "cell": {"a": 9.31, "c": 18.95}, "sites": [["Ra", "3a", 0, 0, 0], ["Pb", "9e", 0.5, 0, 0], ["Br", "6c", 0, 0, 0.2472], ["Br", "18h", 0.154, 0.846, 0.5832]]}}, "values": {"formation_energy_eV_per_atom": -1.363, "energy_above_hull_meV_per_atom": 55, "cohesive_energy_eV_per_atom": 3.27, "band_gap_eV": 3.01, "gap_is_direct": false, "least_direct_gap_eV": 3.1, "density_g_per_cm3": 5.97, "volume_Å3_per_atom": 34.45, "magnetic_order": "none", "formation_energy_with_spin_orbit_eV_per_atom": -1.285, "band_gap_with_spin_orbit_eV": 2.52, "least_direct_gap_with_spin_orbit_eV": 2.52, "dimensions_of_bonding": 3, "is_polar": false, "nearest_neighbours_Å": {"Pb–Br": 3.19, "Ra–Br": 3.33}, "neighbours": {"Ra": "8 Br at 3.33 Å [RaBr₈ cube]", "Pb": "8 Br at 3.19 Å [PbBr₈ cube]", "Br": "3 Pb at 3.19 Å and 1 Ra at 3.33 Å"}, "lowest_mixture_of_other_formulas": [{"formula": "PbBr2", "space_group": "Pnma", "share_of_atoms": 0.75, "formation_energy_eV_per_atom": -1.055, "structure_is_from": "the Materials Project"}, {"formula": "RaBr2", "space_group": "Pnma", "share_of_atoms": 0.25, "formation_energy_eV_per_atom": -2.511, "structure_is_by_analogy": true}], "energy_above_that_mixture_meV_per_atom": 55}, "notes_on_the_results": {"notes": ["DFT reaches this structure both by itself and after a learned potential has taken the relaxation's first steps. No distortion of lower symmetry was looked for, except any that an order of spins or orbitals brings, so the crystal may be unstable against one.", "The crystal's relaxation began in space group R-3m with 12 atoms in the primitive cell, and ended within 0.03 Å of the higher symmetry of space group Pm-3m.", "Through its 8 Br, Ra shares edges with 12 Pb. Through its 8 Br, Pb shares edges with 4 Ra and 8 Pb.", "The crystal's strongest bonds, judged by their lengths, formed layers before its relaxation, and now form a three-dimensional network. A bond that joins them, Pb–Br, has shortened from 4.74 to 3.19 Å.", "No other structure of this formula was found to lie lower.", "No moments survive from a start with parallel spins.", "The band gap is indirect, from Γ to X. The least direct gap lies at X."]}, "run_times": {"relaxation_and_ground_state": ["The learned potential PET-MAD, first guess at the structure, which DFT may not use (12 atoms): 14 s on 4 vCPUs (AMD EPYC).", "r²SCAN+rVV10 single point, 3 runs (12 atoms, 3×3×3 k-mesh): from 26 s to 92 s (spin-polarised) on 4 vCPUs (Intel Xeon), summing to 3.2 min.", "r²SCAN+rVV10 relaxation, 4 runs (12 atoms, 3×3×3 k-mesh): from 58 s (2 steps) to 6.2 min (16 steps) on 4 vCPUs (Intel Xeon), summing to 15 min.", "r²SCAN+rVV10 relaxation (12 atoms, 108 k-points, 2 steps): 10 s on 16 vCPUs (AMD EPYC).", "r²SCAN+rVV10 single point with band energies, 2 runs (12 atoms, 3×3×3 k-mesh): 32 s (bands at 13 k-points) and 42 s (bands at 24 k-points) on 4 vCPUs (Intel Xeon).", "r²SCAN+rVV10+SOC single point with band energies, 2 runs (12 atoms, 3×3×3 k-mesh): 22 s (bands at 6 k-points) and 5.5 min (with a search for the band edges over many further k-points) on 16 vCPUs.", "Together these used 2.9 vCPU-hours."]}}